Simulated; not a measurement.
{"formula": "C22H26Cl2N6Pd", "space_group": "P-1", "property": "electric field gradients and quadrupole couplings", "method": {"name": "r²SCAN+rVV10", "program": "dft", "known_error": "In our tests on 74 crystals, 83 quadrupole couplings of various elements lay typically 10% from the measured ones, and within 25% four times in five, though small ones can be far off."}, "notes": ["The gradients are for atoms at rest. Vzz is the tensor's principal value of largest size. A coupling is the size of eQVzz/h, for the isotope's tabulated quadrupole moment Q (Stone, IAEA, INDC(NDS)-0833, 2021). A site's number counts its element's sites in the structure's order.", "Our tests had no ²H, and no ¹⁴N in a molecule. Where water or a CH₃, NH₃ or NH₄ group turns, a measured coupling is an average, and can be far smaller.", "The remaining notes are on the crystal's structure and ground state.", "In a crystal of molecules, the gap in r²SCAN+rVV10 was typically 35 to 45% narrower than by G₀W₀ in our tests."], "caution": "Some of these results are doubtful; see the notes after them.", "structure": {"cell": {"a": 8.059, "b": 8.682, "c": 9.301, "alpha": 109.65, "beta": 115.56, "gamma": 89.36}, "sites": [["N", "2i", 0.2941, 0.2271, 0.3452], ["N", "2i", 0.3454, 0.1243, 0.5299], ["N", "2i", 0.3968, 0.2567, 0.5109], ["H", "2i", 0.0207, 0.3357, 0.4424], ["H", "2i", 0.0513, 0.7559, 0.0902], ["H", "2i", 0.1405, 0.5012, 0.9715], ["H", "2i", 0.1578, 0.9179, 0.6175], ["H", "2i", 0.1782, 0.549, 0.74], ["H", "2i", 0.1786, 0.3443, 0.1757], ["H", "2i", 0.3469, 0.4735, 0.3821], ["H", "2i", 0.3375, 0.161, 0.7615], ["H", "2i", 0.4007, 0.6673, 0.6762], ["H", "2i", 0.4288, 0.2057, 0.1159], ["H", "2i", 0.4563, -0.0021, 0.6982], ["H", "2i", 0.4392, 0.7932, 0.2236], ["H", "2i", 0.4755, 0.423, 0.1719], ["Pd", "1a", 0, 0, 0], ["C", "2i", 0.007, 0.3177, 0.5467], ["C", "2i", 0.0334, 0.7346, 0.1915], ["C", "2i", 0.0737, 0.4089, 0.8425], ["C", "2i", 0.0952, 0.4359, 0.7119], ["C", "2i", 0.098, 0.8278, 0.488], ["C", "2i", 0.1187, 0.8568, 0.3569], ["C", "2i", 0.1786, 0.0798, 0.254], ["C", "2i", 0.2125, 0.0118, 0.3792], ["C", "2i", 0.3152, 0.3533, 0.2798], ["C", "2i", 0.4299, 0.122, 0.7025], ["C", "2i", 0.4637, 0.3262, 0.2189], ["Cl", "2i", 0.2302, 0.8879, 0.9276]], "relaxed_in": "r²SCAN+rVV10", "starting_structure": "a measured one from the Crystallography Open Database"}, "values": {"sites": {"N1": {"Vzz_1e21_V_per_m2": 4.69, "asymmetry": 0.84, "isotope": "14N", "quadrupole_coupling_size_MHz": 2.32, "highest_NQR_line_MHz": 2.22}, "N2": {"Vzz_1e21_V_per_m2": -4.76, "asymmetry": 0.75, "isotope": "14N", "quadrupole_coupling_size_MHz": 2.35, "highest_NQR_line_MHz": 2.2}, "N3": {"Vzz_1e21_V_per_m2": 8.07, "asymmetry": 0.61, "isotope": "14N", "quadrupole_coupling_size_MHz": 3.99, "highest_NQR_line_MHz": 3.6}, "H1": {"Vzz_1e21_V_per_m2": 2.86, "asymmetry": 0.04, "isotope": "2H", "quadrupole_coupling_size_MHz": 0.198, "highest_NQR_line_MHz": 0.15}, "H2": {"Vzz_1e21_V_per_m2": 2.76, "asymmetry": 0.07, "isotope": "2H", "quadrupole_coupling_size_MHz": 0.191, "highest_NQR_line_MHz": 0.147}, "H3": {"Vzz_1e21_V_per_m2": 2.88, "asymmetry": 0.05, "isotope": "2H", "quadrupole_coupling_size_MHz": 0.199, "highest_NQR_line_MHz": 0.152}, "H4": {"Vzz_1e21_V_per_m2": 2.85, "asymmetry": 0.06, "isotope": "2H", "quadrupole_coupling_size_MHz": 0.197, "highest_NQR_line_MHz": 0.151}, "H5": {"Vzz_1e21_V_per_m2": 2.83, "asymmetry": 0.05, "isotope": "2H", "quadrupole_coupling_size_MHz": 0.196, "highest_NQR_line_MHz": 0.15}, "H6": {"Vzz_1e21_V_per_m2": 2.74, "asymmetry": 0.08, "isotope": "2H", "quadrupole_coupling_size_MHz": 0.189, "highest_NQR_line_MHz": 0.145}, "H7": {"Vzz_1e21_V_per_m2": 2.72, "asymmetry": 0.07, "isotope": "2H", "quadrupole_coupling_size_MHz": 0.188, "highest_NQR_line_MHz": 0.144}, "H8": {"Vzz_1e21_V_per_m2": 2.7, "asymmetry": 0.06, "isotope": "2H", "quadrupole_coupling_size_MHz": 0.187, "highest_NQR_line_MHz": 0.143}, "H9": {"Vzz_1e21_V_per_m2": 2.78, "asymmetry": 0.04, "isotope": "2H", "quadrupole_coupling_size_MHz": 0.192, "highest_NQR_line_MHz": 0.146}, "H10": {"Vzz_1e21_V_per_m2": 2.69, "asymmetry": 0.02, "isotope": "2H", "quadrupole_coupling_size_MHz": 0.186, "highest_NQR_line_MHz": 0.14}, "H11": {"Vzz_1e21_V_per_m2": 2.79, "asymmetry": 0.06, "isotope": "2H", "quadrupole_coupling_size_MHz": 0.193, "highest_NQR_line_MHz": 0.148}, "H12": {"Vzz_1e21_V_per_m2": 2.8, "asymmetry": 0.06, "isotope": "2H", "quadrupole_coupling_size_MHz": 0.193, "highest_NQR_line_MHz": 0.148}, "H13": {"Vzz_1e21_V_per_m2": 2.83, "asymmetry": 0.04, "isotope": "2H", "quadrupole_coupling_size_MHz": 0.196, "highest_NQR_line_MHz": 0.149}, "Pd": {"Vzz_1e21_V_per_m2": null}, "C1": {"Vzz_1e21_V_per_m2": 3.14, "asymmetry": 0.07}, "C2": {"Vzz_1e21_V_per_m2": 2.98, "asymmetry": 0.19}, "C3": {"Vzz_1e21_V_per_m2": 2.98, "asymmetry": 0.16}, "C4": {"Vzz_1e21_V_per_m2": 3.33, "asymmetry": 0.02}, "C5": {"Vzz_1e21_V_per_m2": 3.03, "asymmetry": 0.2}, "C6": {"Vzz_1e21_V_per_m2": 2.17, "asymmetry": 0.85}, "C7": {"Vzz_1e21_V_per_m2": -4.36, "asymmetry": 0.42}, "C8": {"Vzz_1e21_V_per_m2": -2.39, "asymmetry": 0.59}, "C9": {"Vzz_1e21_V_per_m2": 3.95, "asymmetry": 0.18}, "C10": {"Vzz_1e21_V_per_m2": 4.13, "asymmetry": 0.1}, "C11": {"Vzz_1e21_V_per_m2": 1.11, "asymmetry": 0.57}, "Cl": {"Vzz_1e21_V_per_m2": 18.3, "asymmetry": 0.21, "Vzz_axis": "towards a neighbouring Pd", "isotope": "35Cl", "quadrupole_coupling_size_MHz": 36.1, "highest_NQR_line_MHz": 18.2}}}, "ground_state": {"method": "r²SCAN+rVV10", "program": "dft", "energy_above_hull_meV_per_atom": 235, "magnetic_order": "none"}, "notes_on_the_results": {"notes": ["In 10²¹ V/m², Vzz comes out as +12.3 (asymmetry 0.90) at Pd. That isn't given as a value, since it's what is left of large parts that cancel, on which our codes have disagreed.", "By Löwdin's projections, Cl's p orbital along the axis of Vzz holds 1.65 electrons, and the two across it 1.96 each on average. These counts move charge from anions to cations, so they compare only between sites with like neighbours, and to about 0.03 electron. In our tests such counts followed large changes of a gradient, but not always those of about 10%.", "Where the asymmetry is near 1, Vzz's sign and axis say little.", "The remaining notes are on the crystal's structure and ground state.", "Its volume ends 6% smaller than in the measured structure from which it began. The calculation leaves out thermal and zero-point expansion."]}, "run_times": {"this_property": ["r²SCAN+rVV10 single point with electric field gradients (57 atoms, 80 k-points): 26 s on 16 vCPUs (AMD EPYC).", "r²SCAN+rVV10 single point (57 atoms, 80 k-points): 38 s on 16 vCPUs (AMD EPYC).", "Together these used 17 vCPU-minutes."]}}